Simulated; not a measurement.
{"formula": "Cu3FeO6", "space_group": "Cmmm", "property": "magnetic ground state among collinear orders", "method": {"name": "r²SCAN+U (U = 3 eV on Cu and 2.5 eV on Fe)", "program": "dft", "known_error": "On oxides and halides with a U in our tests, it told rightly whether a magnet has a net moment or is an antiferromagnet in 158 of 184, missed measured ordered moments by 0.3 μB on average, and gave an order to 10 of 11 that really have none. Its competing phases and elements may have used any of our builds. Put on one zero, their energies agreed within 0.13 meV per atom in nine of ten, but about one magnetic run in fifty ended in another state."}, "notes": ["The moments are spins alone, and a site's is that within a sphere whose radius is about 0.4 of its atom's shortest bond.", "A label such as Cu2 counts that element's sites, in the structure's order.", "In our tests on ten oxides and oxychlorides of divalent Cu, the gap in r²SCAN with a U missed measured ones by 0.4 eV on average, and was from 1.0 too narrow to 0.4 too wide.", "Where Cu is beyond divalent, the gap and the moments can be false: r²SCAN with a U gave both to LaCuO₃, whose films are paramagnetic metals (Wang et al., arXiv:2504.07369, 2025)."], "caution": "Some of these results are doubtful; see the notes after them.", "values": {"magnetic_order": "antiferromagnetic", "kind_of_order_is_decided_in_this_method": true, "net_moment_μB_per_formula_unit": 0.0, "site_moments_μB": {"Cu2": [0.92, -0.92], "Fe": [3.96, -3.96], "O1": [0.25, -0.25], "O2": [0.05, -0.05]}, "list_of_orders": [{"order": "the ground state's order (spins opposed in all of the Cu2–Cu2 pairs at 3.05 Å, half of the Cu2–Fe pairs at 3.31 Å, none of the Cu2–Cu2 pairs at 3.39 Å and all at 4.79 Å)", "energy_meV_per_magnetic_atom": -56}, {"order": "spins opposed in none of the Cu2–Cu2 pairs at 3.05 Å, all of the Cu2–Fe pairs at 3.31 Å, none of the Cu2–Cu2 pairs at 3.39 Å and none at 4.79 Å", "energy_meV_per_magnetic_atom": -55}, {"order": "spins opposed in none of the Cu2–Cu2 pairs at 3.05 Å, half of the Cu2–Fe pairs at 3.31 Å, none of the Cu2–Cu2 pairs at 3.39 Å and all at 4.79 Å", "energy_meV_per_magnetic_atom": -42}, {"order": "parallel spins", "energy_meV_per_magnetic_atom": 0}]}, "structure": {"cell": {"a": 6.778, "b": 9.543, "c": 3.054}, "sites": [["Cu", "2a", 0, 0, 0], ["Cu", "4f", 0.25, 0.25, 0.5], ["Fe", "2b", 0.5, 0, 0], ["O", "4j", 0, 0.3604, 0.5], ["O", "8p", 0.1976, 0.1261, 0]], "relaxed_in": "r²SCAN+U (U = 3 eV on Cu and 2.5 eV on Fe)", "starting_structure": "a calculated one from the Alexandria database"}, "ground_state": {"method": "r²SCAN+U", "program": "dft", "energy_above_hull_meV_per_atom": 154}, "notes_on_the_results": {"notes": ["By their coarse meshes of k-points, the list's energies can be several meV off.", "Spins are opposed in all of the Cu2–Cu2 pairs at 3.05 Å and in all of the Fe–Fe pairs at 3.05 Å.", "This is the lowest state found from 13 collinear starts. The list's distances and energies, per magnetic atom, are from rougher runs with fewer k-points, on the structure relaxed from parallel spins. With the two compared states relaxed and with the full k-points, this state lies 64 meV per magnetic atom below parallel spins. The list leaves out further states, from −41 up. In the list, the states at −55 and 0 are metals. The atoms that count as magnetic here are 2/3 of the Cu and all of the Fe.", "In its magnetic order, a distortion strains the crystal by up to 0.5% and shifts atoms by up to 0.03 Å, which is averaged out in the structure that is given. Before that averaging, Fe has 8 O (2 at 1.99, 2 at 2.06 and 4 at 2.38 Å).", "The electrons with a U may settle in several states, and this is the lowest that a search found in this cell."]}}